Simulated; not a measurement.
{"formula": "Tl2Mn3Te6", "space_group": "C2/m", "property": "orbital make-up of the electronic states", "method": {"name": "r²SCAN+rVV10, with Löwdin's projections of the states", "program": "our DFT code", "known_error": "In our tests on 61 crystals, our DFT code and VASP agreed within 0.05 eV on a centre and 1 point on a share nine times in ten, but another choice of orbitals often changes a share by 10 to 60% of itself, and typically moves a centre by 0.1 eV, or by 0.3 for an early metal's d and 0.7 for a metal's p."}, "notes": ["Our DFT code projects the states on free atoms' orbitals, made orthogonal by Löwdin's method, and our own script averages over energy, so counts and shares are approximate.", "A shell's centre is the mean energy of the middle 80% of its filled states, over all its element's atoms, and its marks are the means around their 10% and 90% points. Its count includes its share of the bonds, so a formally empty shell has one too.", "Energies are from the Fermi level, and states are counted down to −12 eV, or −17 for Tl 6s, Tl 6p, Te 5s and Te 5p. A shell may have gaps between its marks, so its centre is a mean and needn't be a level. Weight in a distant band can pull a mark far out, and the centre too.", "Densities of states are of both spins, and are converged to about 5%, except beside narrow peaks and in dips. Those at the Fermi level are averaged over about 0.1 eV, so beside a steep edge they take in its tail.", "The rest of the states lies in shells that aren't named, such as most elements' outer s, or in no orbital, as between the atoms. Most metals' empty p shells aren't projected on, so their neighbours' counts and shares take in part of that weight.", "These states are calculated without spin–orbit coupling, which would split Te 5p and Tl 6p.", "The remaining notes are on the crystal's structure and ground state.", "r²SCAN+rVV10 can give a metal moments that are too large, or that the real one lacks, and can choose the wrong order."], "structure": {"cell": {"a": 6.974, "b": 12.081, "c": 8.039, "beta": 107.33}, "sites": [["Tl", "4g", 0, 0.1636, 0], ["Mn", "2c", 0, 0, 0.5], ["Mn", "4h", 0, 0.3271, 0.5], ["Te", "4i", 0.2714, 0, 0.3086], ["Te", "8j", 0.2377, 0.1647, 0.7029]], "relaxed_in": "r²SCAN+rVV10", "starting_structure": "a calculated one from the Alexandria database"}, "values": {"filled_shells": {"Tl 6s": {"electrons_per_atom": 1.8, "centre_eV": -5.29, "lower_mark_eV": -7.3, "upper_mark_eV": -1.4}, "Tl 6p": {"electrons_per_atom": 1.3, "centre_eV": null, "lower_mark_eV": null, "upper_mark_eV": -0.7}, "Mn 3d": {"electrons_per_atom": 5.4, "centre_eV": -3.51, "lower_mark_eV": -4.4, "upper_mark_eV": -1.8}, "Te 5s": {"electrons_per_atom": 1.8, "centre_eV": -11.26, "lower_mark_eV": -12.2, "upper_mark_eV": -8.2}, "Te 5p": {"electrons_per_atom": 4.5, "centre_eV": -2.76, "lower_mark_eV": -5.1, "upper_mark_eV": -0.8}}, "states_at_the_fermi_level_per_eV_per_atom": 0.39, "mean_states_per_eV_per_atom_in_ranges_from_the_fermi_level": {"−1.5 to 0 eV": 0.49, "−0.3 to 0 eV": 0.4, "0 to 0.3 eV": 0.39, "0 to 1.5 eV": 0.41}, "shares_at_the_fermi_level_percent": {"Te 5p": 69, "Mn 3d": 14, "Tl 6p": 7, "Tl 6s": 5, "Te 5s": 2, "the rest": 3}, "states_at_the_fermi_level_per_eV_per_atom_of_its_element": {"Tl 6s": 0.098, "Tl 6p": 0.15, "Mn 3d": 0.21, "Te 5s": 0.015, "Te 5p": 0.5}}, "ground_state": {"method": "r²SCAN+rVV10", "program": "our DFT code", "energy_above_hull_meV_per_atom": 26, "magnetic_order": "ferromagnetic"}, "notes_on_the_results": {"notes": ["Part of Tl 6p lies far down, among the s bands, which pull its lower mark down to −11.6 eV, and can pull its centre too, which comes out at −4.74 eV, so neither is given as a value.", "Within 1.5 eV of the Fermi level the density of states, per eV and atom and averaged over about 0.1 eV, is highest (0.84) at the upper end of that range. Within 1.5 eV of the Fermi level it is lowest (0.22) at +1.00 eV."]}, "run_times": {"this_property": ["Our DFT code, r²SCAN+rVV10 single point with density of states (11 atoms, 180 k-points, 1,089-point k-mesh for the density of states, spin-polarised): 1.9 min on 16 vCPUs (AMD EPYC)."]}}